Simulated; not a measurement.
{"formula": "CsYbS2", "space_group": "R-3m", "property": "altermagnetism and spin splitting", "method": {"name": "r²SCAN+rVV10", "program": "dft", "known_error": "Its classing of a given order agreed with a second analysis for all 137 antiferromagnets in our tests, so it is as sure as the calculated order and structure."}, "notes": ["These values belong to the calculated collinear order, which may well not be the real one, and another order would have others.", "The values leave out spin–orbit coupling.", "The remaining notes are on the crystal's structure and ground state.", "r²SCAN binds trivalent Yb too weakly, by about 0.6 eV for each Yb atom beyond its usual error, and divalent YbCl₂ by 0.4, in our tests against measurement. It also puts Yb's filled 4f levels too high, which narrows the gap of a compound of divalent Yb or closes it.", "r²SCAN+rVV10 can give a metal moments that are too large, or that the real one lacks, and can choose the wrong order."], "caution": "The crystal's structure or ground state is in some doubt; see the notes after the results.", "structure": {"cell": {"a": 4.036, "c": 23.775}, "sites": [["Cs", "3a", 0, 0, 0], ["Yb", "3b", 0, 0, 0.5], ["S", "6c", 0, 0, 0.2262]], "relaxed_in": "r²SCAN+rVV10", "starting_structure": "a calculated one from the Materials Project"}, "values": {"is_altermagnet": false, "largest_spin_moment_within_a_sphere_μB": 0.77}, "ground_state": {"method": "r²SCAN+rVV10", "program": "dft", "energy_above_hull_meV_per_atom": 0, "magnetic_order": "antiferromagnetic"}, "notes_on_the_results": {"notes": ["In the calculated order, spins are opposed in 2/3 of the Yb–Yb pairs at 4.04 Å. The real crystal's pattern can be another.", "It isn't an altermagnet, since a translation takes one spin's atoms to the other's, which makes the two spins' bands the same at every k-point. None of the orders that were searched is one.", "The remaining notes are on the crystal's structure and ground state.", "With an open 4f shell on Yb, the crystal may really have a gap: in our tests r²SCAN left none in NaYbS₂, to which HSE06 gave 2.2 eV."]}}